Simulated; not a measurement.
{"formula": "SrCa4Se5", "space_group": "C2/m", "property": "relaxed structure and formation energy", "method": {"name": "r²SCAN+rVV10", "program": "dft", "known_error": "On compounds with a large volume per atom in our tests, it missed measured formation enthalpies by 0.06 eV per atom and volumes by 1.7% on average. Its competing phases and elements may have used any of our builds. Put on one zero, their energies agreed within 0.13 meV per atom in nine of ten, but about one magnetic run in fifty ended in another state."}, "notes": ["A learned potential took the relaxation's first steps, and DFT finished it. No distortion of lower symmetry was looked for, except any that an order of spins or orbitals brings, so the crystal may be unstable against one.", "The hull is built from a list of measured and predicted phases of these elements, in the same method. Most of those were relaxed by a learned potential and then loosely by DFT, which in a few left the potential's cell as it was.", "A label such as Ca1 counts that element's sites, in the structure's order.", "The formation energy is relative to fcc Sr (ferromagnetic in r²SCAN+rVV10, unlike the real metal; the moments lower that metal by about 8 meV per Sr atom), fcc Ca and trigonal Se.", "Our list of phases has no other structure of this formula, so none was compared.", "The gap in r²SCAN+rVV10 is typically 20 to 30% too narrow, by our tests."], "values": {"formation_energy_eV_per_atom": -2.338, "energy_above_hull_meV_per_atom": 9, "cohesive_energy_eV_per_atom": 4.77, "band_gap_eV": 2.47, "gap_is_direct": false, "least_direct_gap_eV": 3.03, "density_g_per_cm3": 4.0, "volume_Å3_per_atom": 26.69, "magnetic_order": "none", "dimensions_of_bonding": 3, "is_polar": false, "nearest_neighbours_Å": {"Ca–Se": 2.93, "Sr–Se": 3.05}, "neighbours": {"Sr": "6 Se (2 at 3.05 and 4 at 3.06 Å) [SrSe₆ octahedron]", "Ca1": "6 Se at 2.94 to 3.01 Å [CaSe₆ octahedron]", "Ca2": "6 Se (1 at 2.93, 2 at 2.97 and 3 at 2.99 Å) [CaSe₆ octahedron]", "Se1": "6 Ca at 2.97 Å", "Se2": "5 Ca (1 at 2.93, 2 at 2.98 and 2 at 2.99 Å) and 1 Sr at 3.05 Å", "Se3": "4 Ca (2 at 2.94, 1 at 2.99 and 1 at 3.01 Å) and 2 Sr at 3.06 Å"}, "lowest_mixture_of_other_formulas": [{"formula": "CaSe", "space_group": "Fm-3m", "share_of_atoms": 0.8, "formation_energy_eV_per_atom": -2.337, "structure_is_from": "the Materials Project"}, {"formula": "SrSe", "space_group": "Fm-3m", "share_of_atoms": 0.2, "formation_energy_eV_per_atom": -2.388, "structure_is_from": "the Materials Project"}], "energy_above_that_mixture_meV_per_atom": 9}, "structure": {"cell": {"a": 14.016, "b": 4.225, "c": 10.356, "beta": 119.49}, "sites": [["Sr", "2a", 0, 0, 0], ["Ca", "4i", 0.2005, 0, 0.7968], ["Ca", "4i", 0.4012, 0, 0.5994], ["Se", "2c", 0, 0, 0.5], ["Se", "4i", 0.203, 0, 0.3069], ["Se", "4i", 0.3953, 0, 0.1047]], "relaxed_in": "r²SCAN+rVV10", "before_relaxation": {"source": "a calculated one from the Alexandria database", "space_group": "C2/m", "cell": {"a": 14.146, "b": 4.265, "c": 10.454, "beta": 119.47}, "sites": [["Sr", "2a", 0, 0, 0], ["Ca", "4i", 0.2004, 0, 0.7967], ["Ca", "4i", 0.4012, 0, 0.5992], ["Se", "2c", 0, 0, 0.5], ["Se", "4i", 0.2029, 0, 0.3069], ["Se", "4i", 0.3953, 0, 0.1047]]}}, "notes_on_the_results": {"notes": ["Through its 6 Se, Sr shares edges with 2 Sr and 10 Ca, and corners with 6 Ca. Through its 6 Se, Ca1 shares edges with 3 Sr and 9 Ca, and corners with 2 Sr and 4 Ca (Ca–Se–Ca 176 to 180°). Through its 6 Se, Ca2 shares edges with 2 Sr and 10 Ca, and corners with 1 Sr and 5 Ca (Ca–Se–Ca 176 to 180°).", "The relaxed crystal is itself among the listed phases, one from Alexandria.", "No moments survive from a start with parallel spins.", "The band gap is indirect, from Γ to the zone-boundary point k = (1, 0, 0). The least direct gap lies at a point near k = (0.7, 0, −0.1). Here k is in the reciprocal axes of the conventional cell."]}, "run_times": {"relaxation_and_ground_state": ["The learned potential PET-MAD, first guess at the structure, which DFT may not use (10 atoms): 11 s on 4 vCPUs (Intel Xeon).", "r²SCAN+rVV10 single point (10 atoms, 36 k-points, spin-polarised): 15 s on 4 vCPUs (AMD EPYC).", "r²SCAN+rVV10 single point (10 atoms, 144 k-points): 9 s on 16 vCPUs (AMD EPYC).", "r²SCAN+rVV10 relaxation (10 atoms, 36 k-points, 4 steps): 9 s on 16 vCPUs (AMD EPYC).", "r²SCAN+rVV10 single point with band energies, 2 runs (10 atoms, 36 k-points): 9 s (bands at 53 k-points) and 10 s (bands at 86 k-points) on 16 vCPUs (AMD EPYC).", "Together these used 12 vCPU-minutes."]}}